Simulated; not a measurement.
{"molecule": "InMe(NHtBu)", "what": "The cross section and rate for the ionisation of (tert-butylamido)(methyl)indium by electrons, with its polarisability, in the gas", "formula": "C5H13InN", "ligands": {"Me": "methyl", "NHtBu": "tert-butylamido"}, "about": "Each species is calculated as one molecule in vacuum, in its lowest form found. Molecules are chosen to fill series, and some have never been made.", "series": ["The ions of MMe(NHtBu), in the gas", "The ions of InMeX, in the gas"], "method": {"structure": "The lowest form found of the neutral, a doublet, from starts that the learned potential OrbMol-v2 proposed. It was relaxed in ωB97X-D3(BJ), in PySCF.", "cross_section": "The binary-encounter-Bethe (BEB) model of Kim and Rudd (Phys. Rev. A 50, 3954), a formula with no fitted constant, on the binding and kinetic energies of Hartree–Fock orbitals from PySCF 2.15.1. Those are in def2-TZVP. The level with the largest share (99%) of the orbital that ωB97X-D3(BJ)'s ion lacks is moved to ωB97M-V's vertical ionisation energy, as is any that lies above that, and the others keep Hartree–Fock's energies, which are often too deep. The rates depend strongly on those levels, so they're rougher than the peak. It's the total over all the ions that a collision gives, but leaves out excitation followed by autoionisation. Orbitals of like energies are listed together. Atoms beyond Ne have that basis uncontracted, and SBKJC core potentials, after Huo and Kim (Chem. Phys. Lett. 319, 576). Ionisation from those cores is left out.", "on_G₀W₀'s_levels": "The same sum, on ωB97X-D3(BJ)'s orbitals in that basis, with their binding energies from PySCF's G₀W₀ (density-fitted, by analytic continuation), and with no level moved. Each estimates a band of the photoelectron spectrum, without spin–orbit coupling, though beyond about 20 eV a real band often breaks up into satellites. Levels that DFT puts deeper than 40 eV only keep DFT's energies, and are marked so. A level's make-up is Löwdin's, in the free atoms' orbitals. Each spin has levels of its own, which only roughly stand for the ion's multiplets.", "dipole_and_polarisability": "ωB97M-V without its VV10 term, in PySCF, with all electrons in x2c-TZVPPall and diffuse functions. The polarisability is the electronic part alone, from the dipole in small static fields."}, "checks_against_measurements": ["On 13 measured peak cross sections of main-group molecules (etchants, CO2 and halides of Si, Ga, Ge and Sn), BEB on Hartree–Fock's levels is off by a mean of 1.54 Å² (20.6%), and it misses the limits that were set beforehand (20% in values, 50% in their differences, and 85% of those with the right sign). Its mean signed error is -9.8%, and its largest is 3.71 Å². Its differences between related molecules are 38% off, and 10 of the 11 that are clearly not zero have the right sign. On those 13, BEB on G₀W₀'s levels is off by 22.7%, and misses the limits too. On 7 more (alcohols, oxides of nitrogen and C2H2), which are too few to judge, the two are off by 12.5% and 20.6%, or 16.1% and 19.5% with a rough value for SiMe4.", "The rates, and the cross sections away from the peak, aren't checked.", "On 240 measured photoelectron bands up to 20 eV, of 50 small closed-shell molecules with no metal (matched in order), G₀W₀ is off by a mean of 0.24 eV (1.6%) and at most 1.0 eV, which passes the limit of 3% that was set beforehand. On 58 measured first bands of closed shells, many with heavy atoms, G₀W₀ is off by a mean of 0.15 eV (1.3%) and at most 0.5 eV, which passes the limit of 3% that was set beforehand. Radicals' aren't checked.", "On 16 measured polarisabilities (of hydrides, halides, three metallocenes and OsO4), ωB97M-V is off by a mean of 0.31 Å³ (3.6%), which passes the limit of 6% that was set beforehand, as do its trends. It had no case like this one, so this counts as unchecked."], "vertical_ionisation_energy_eV": {"ωB97M-V": 6.98, "PBE0-D3(BJ)": 6.95, "r²SCAN-D4": 6.99, "B2GP-PLYP-D3(BJ)": 6.91, "CCSD(T)": 6.95}, "Hartree–Fock_orbitals_[binding_eV,kinetic_eV,electrons]": [[7.5, 22.7, 1, "moved to the ionisation energy"], [9.2, 41.7, 2], [10.1, 32.6, 1], [11.2, 37.1, 1], [12.4, 33.8, 2], [12.7, 33.4, 2], [13.1, 35.0, 1], [13.6, 32.6, 1], [13.7, 28.3, 2], [13.9, 31.9, 2], [14.7, 26.6, 6], [15.1, 26.4, 2], [16.3, 27.3, 4], [17.0, 29.1, 2], [20.0, 37.6, 2], [24.5, 41.2, 2], [25.1, 35.0, 4], [26.5, 81.3, 2], [27.4, 119.7, 8], [28.0, 79.7, 2], [31.5, 44.4, 2], [96.8, 89.6, 6], [144.1, 59.7, 2], [305.2, 435.9, 10], [422.0, 601.9, 2]], "BEB_cross_section_Å²": {"8 eV": 0.198, "10 eV": 0.682, "12 eV": 1.43, "15 eV": 3.14, "20 eV": 7.47, "30 eV": 13.6, "50 eV": 19.0, "70 eV": 20.1, "100 eV": 19.7, "200 eV": 15.7, "500 eV": 9.37, "1000 eV": 5.73}, "its_peak": {"eV": 74, "Å²": 20.2}, "BEB_rate_coefficient_for_Maxwellian_electrons_m³_per_s": {"kT = 2 eV": {"value": 9.1e-16, "with_the_methods'_highest_and_lowest_ionisation_energies": [9e-16, 9.4e-16]}, "kT = 3 eV": {"value": 5.3e-15, "with_the_methods'_highest_and_lowest_ionisation_energies": [5.3e-15, 5.4e-15]}, "kT = 5 eV": {"value": 2.9e-14, "with_the_methods'_highest_and_lowest_ionisation_energies": [2.9e-14, 2.9e-14]}, "kT = 10 eV": {"value": 1.4e-13, "with_the_methods'_highest_and_lowest_ionisation_energies": [1.4e-13, 1.4e-13]}}, "on_G₀W₀'s_levels": {"G₀W₀_levels_[binding_eV,kinetic_eV,electrons,make-up]": [[7.1, 26.0, 1, "38% In 5p, 29% In 5s"], [8.2, 42.5, 2, "76% N 2p"], [9.7, 36.8, 1, "50% C 2p, 23% N 2p"], [10.3, 39.4, 1, "51% C 2p, 25% N 2p"], [11.7, 34.3, 2, "70% C 2p, 20% H 1s"], [11.9, 34.0, 2, "66% C 2p, 26% H 1s"], [12.4, 34.1, 1, "42% C 2p, 22% N 2p"], [12.8, 34.0, 2, "44% C 2p, 30% H 1s"], [13.0, 29.2, 3, "52% C 2p, 38% H 1s"], [13.8, 27.1, 6, "57% C 2p, 36% H 1s"], [14.2, 26.9, 2, "52% C 2p, 29% H 1s"], [15.1, 28.1, 4, "60% C 2p, 24% H 1s"], [15.7, 29.8, 2, "50% C 2p, 24% H 1s"], [18.0, 38.9, 2, "27% H 1s, 26% C 2p"], [21.5, 47.3, 2, "43% C 2s, 35% H 1s"], [22.2, 36.5, 4, "46% C 2s, 32% H 1s"], [23.0, 92.3, 2, "60% In 4d"], [23.8, 118.3, 7, "97% In 4d"], [24.0, 105.2, 1, "84% In 4d"], [24.2, 67.1, 2, "34% In 4d, 24% C 2s"], [26.8, 44.2, 2, "36% C 2s, 31% N 2s"], [84.5, 89.9, 6, "100% In 4p", "DFT's"], [127.6, 60.5, 2, "99% In 4s", "DFT's"], [279.3, 435.5, 10, "99% C 1s", "DFT's"], [391.0, 601.4, 2, "100% N 1s", "DFT's"]], "BEB_cross_section_Å²": {"8 eV": 0.148, "10 eV": 0.836, "12 eV": 1.73, "15 eV": 4.12, "20 eV": 9.13, "30 eV": 16.1, "50 eV": 21.7, "70 eV": 22.8, "100 eV": 22.1, "200 eV": 17.6, "500 eV": 10.4, "1000 eV": 6.34}, "its_peak": {"eV": 72, "Å²": 22.8}, "BEB_rate_coefficient_for_Maxwellian_electrons_m³_per_s": {"kT = 2 eV": 1.1e-15, "kT = 3 eV": 6.5e-15, "kT = 5 eV": 3.6e-14, "kT = 10 eV": 1.7e-13}, "agreement": "Its first level, at 7.13 eV, is 2% above ωB97M-V's vertical ionisation energy. Its peak is 13% above that on Hartree–Fock's levels, and its rate at kT = 3 eV is 23% above theirs."}, "in_ωB97M-V": {"dipole_moment_D": 0.26, "mean_polarisability_Å³": 18.0}, "atoms_in_ωB97X-D3(BJ)_Å": "In 0.000 0.000 0.000; C -0.714 1.401 -1.512; H -1.806 1.508 -1.459; H -0.425 1.035 -2.509; H -0.243 2.381 -1.341; C 3.813 -1.478 -1.205; C 3.136 -0.212 -0.655; C 2.718 0.687 -1.820; C 4.126 0.547 0.246; N 1.945 -0.585 0.111; H 4.724 -1.235 -1.777; H 3.120 -2.026 -1.863; H 4.101 -2.151 -0.380; H 3.592 0.981 -2.422; H 2.010 0.163 -2.482; H 2.236 1.608 -1.455; H 3.658 1.464 0.637; H 5.042 0.825 -0.301; H 4.420 -0.077 1.106; H 2.179 -1.218 0.865", "run_times": ["ωB97X-D3(BJ) relaxations of a neutral species, with its vibrations, and its single points in four functionals and with spin–orbit coupling, and its ions at that structure, its Hartree–Fock orbitals and its dipole in small fields, in PySCF (20 atoms): 1,556 s on 8 vCPUs (AMD EPYC).", "ωB97X-D3(BJ) single points of a neutral and its cation, with the neutral's Hartree–Fock orbitals and G0W0 levels, in PySCF (20 atoms): 218 s on 8 vCPUs (AMD EPYC)."]}